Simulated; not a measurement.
{"formula": "Ba2Zn2Si3", "space_group": "Cmcm", "property": "orbital make-up of the electronic states", "method": {"name": "r²SCAN, with Löwdin's projections of the states", "program": "our DFT code", "known_error": "In our tests on 61 crystals, our DFT code and VASP agreed within 0.05 eV on a centre and 1 point on a share nine times in ten, but another choice of orbitals often changes a share by 10 to 60% of itself, and typically moves a centre by 0.1 eV, or by 0.3 for an early metal's d and 0.7 for a metal's p."}, "notes": ["Our DFT code projects the states on free atoms' orbitals, made orthogonal by Löwdin's method, and our own script averages over energy, so counts and shares are approximate.", "A shell's centre is the mean energy of the middle 80% of its filled states, over all its element's atoms, and its marks are the means around their 10% and 90% points. Its count includes its share of the bonds, so a formally empty shell has one too.", "In our tests against measurement (in arXiv:1505.05245 and arXiv:2007.11150), r²SCAN put the d states of Zn and Cd 1.6 to 3.2 eV too high.", "Energies are from the Fermi level, and states are counted down to −17 eV. A shell may have gaps between its marks, so its centre is a mean and needn't be a level. Weight in a distant band can pull a mark far out, and the centre too.", "Densities of states are of both spins, and are converged to about 5%, except beside narrow peaks and in dips. Those at the Fermi level are averaged over about 0.1 eV, so beside a steep edge they take in its tail.", "The rest of the states lies in shells that aren't named, such as most elements' outer s, or in no orbital, as between the atoms. Most metals' empty p shells aren't projected on, so their neighbours' counts and shares take in part of that weight.", "The empty d shell of Ba is projected on for the shares, and not for the counts.", "The d shell of Ba is wide enough to take in part of the neighbours' states, so its weight at the Fermi level can be too high.", "These states are calculated without spin–orbit coupling, which would split Ba 5p."], "structure": {"cell": {"a": 5.099, "b": 18.866, "c": 6.857}, "sites": [["Ba", "4c", 0, 0.0517, 0.25], ["Ba", "4c", 0, 0.8395, 0.25], ["Zn", "8f", 0, 0.3192, 0.5592], ["Si", "4c", 0, 0.2262, 0.25], ["Si", "8f", 0, 0.4439, 0.078]], "relaxed_in": "r²SCAN", "starting_structure": "a calculated one from the Alexandria database"}, "values": {"filled_shells": {"Ba 5p": {"electrons_per_atom": 6.0, "centre_eV": -13.68, "lower_mark_eV": -14.1, "upper_mark_eV": -12.5}, "Zn 3d": {"electrons_per_atom": 10.0, "centre_eV": -7.73, "lower_mark_eV": -8.1, "upper_mark_eV": -7.4}, "Si 3p": {"electrons_per_atom": 3.7, "centre_eV": -2.74, "lower_mark_eV": -7.2, "upper_mark_eV": -0.9}}, "states_at_the_fermi_level_per_eV_per_atom": 0.4, "mean_states_per_eV_per_atom_in_ranges_from_the_fermi_level": {"−1.5 to 0 eV": 0.36, "−0.3 to 0 eV": 0.35, "0 to 0.3 eV": 0.31, "0 to 1.5 eV": 0.41}, "shares_at_the_fermi_level_percent": {"Ba 5d": 41, "Si 3p": 39, "Zn 3d": 1, "the rest": 20}, "states_at_the_fermi_level_per_eV_per_atom_of_its_element": {"Ba 5d": 0.57, "Zn 3d": 0.008, "Si 3p": 0.36}}, "ground_state": {"method": "r²SCAN", "program": "our DFT code", "energy_above_hull_meV_per_atom": 129, "magnetic_order": "none"}, "notes_on_the_results": {"notes": ["Within 1.5 eV of the Fermi level the density of states, per eV and atom and averaged over about 0.1 eV, is highest (0.75) at −1.35 eV. It stays above half of that from −2.98 to −1.18 eV, which reaches beyond those 1.5 eV. Within 1.5 eV of the Fermi level it is lowest (0.19) at −0.60 eV."]}, "run_times": {"this_property": ["Our DFT code, r²SCAN single point with density of states, 2 runs (14 atoms, 245 k-points, 1,960-point k-mesh for the density of states): 81 s each on 16 vCPUs (Intel Xeon).", "Of these, the runs added for the analysis of the shells (methods run: r²SCAN) used 22 vCPU-minutes.", "Of these, the runs added for the analysis of the Fermi level (methods run: r²SCAN) used 22 vCPU-minutes.", "A calculation may also rest on runs that weren't added for it."]}}